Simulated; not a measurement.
{"formula": "Ti2Ta", "space_group": "P-1", "property": "magnetic ordering temperature, exchange couplings and magnons", "method": {"name": "r²SCAN linear response, with a classical Monte Carlo", "program": "The DFT code and UppASD 6.0.2"}, "notes": ["The spins are turned slightly, with all the electrons free to relax, and the energy is mapped on E = −Σ J e·e over pairs of unit vectors, so a positive J favours parallel spins.", "The model leaves out anisotropy, which can hold a collinear order against a small gain.", "The Curie–Weiss temperature is much rougher than an ordering temperature, and can have the wrong sign where couplings compete.", "A coupling's neighbours are the number of such pairs that an atom of its first site has, on average.", "An element's sites are numbered as they come in the structure.", "The values leave out spin–orbit coupling."], "caution": "Some of these results are doubtful; see the notes after them.", "values": {"curie_temperature_K": null, "mean_field_temperature_K": null, "curie_weiss_temperature_K": -46, "model_keeps_the_order": false, "magnon_bandwidth_meV": null, "mean_spins_with_what_they_induce_μB": {"Ti1": 0.41, "Ti2": 0.48}, "chief_couplings": [{"pair": "Ti1–Ti1", "distance_Å": 2.72, "neighbours": 1, "spins": "parallel", "J_meV": -3.2}, {"pair": "Ti1–Ti1", "distance_Å": 2.83, "neighbours": 2, "spins": "parallel", "J_meV": 3.9}, {"pair": "Ti1–Ti2", "distance_Å": 2.8, "neighbours": 1, "spins": "opposed", "J_meV": 0.7}, {"pair": "Ti1–Ti2", "distance_Å": 2.89, "neighbours": 1, "spins": "opposed", "J_meV": -1.8}, {"pair": "Ti1–Ti2", "distance_Å": 2.98, "neighbours": 1, "spins": "opposed", "J_meV": -8.4}, {"pair": "Ti1–Ti2", "distance_Å": 2.98, "neighbours": 1, "spins": "opposed", "J_meV": -2.7}, {"pair": "Ti1–Ti2", "distance_Å": 3.05, "neighbours": 1, "spins": "opposed", "J_meV": -6.1}, {"pair": "Ti1–Ti2", "distance_Å": 3.75, "neighbours": 1, "spins": "opposed", "J_meV": -2.0}, {"pair": "Ti2–Ti2", "distance_Å": 2.83, "neighbours": 2, "spins": "parallel", "J_meV": 1.1}, {"pair": "Ti2–Ti2", "distance_Å": 3.23, "neighbours": 1, "spins": "parallel", "J_meV": -2.0}, {"pair": "Ti2–Ti2", "distance_Å": 4.66, "neighbours": 1, "spins": "parallel", "J_meV": 2.5}]}, "structure": {"cell": {"a": 2.834, "b": 5.485, "c": 7.135, "alpha": 77.86, "beta": 83.66, "gamma": 77.51}, "sites": [["Ti", "2i", 0.0512, 0.4211, 0.3293], ["Ti", "2i", 0.3815, 0.9, 0.3336], ["Ta", "2i", 0.2497, 0.7549, 0.986]], "relaxed_in": "r²SCAN", "starting_structure": "a calculated one from the Alexandria database"}, "ground_state": {"method": "r²SCAN", "program": "dft", "energy_above_hull_meV_per_atom": 71, "magnetic_order": "ferrimagnetic", "kind_of_order_is_decided_in_this_method": false}, "notes_on_the_results": {"notes": ["In this calculation it is a metal.", "All of one atom's couplings add up to: Ti1 +24.3, Ti2 +24.8 meV. In such a sum each counts as positive where it favours this order. The model fades them out between 12 and 24 Å, and each sum is of the faded ones, though the chief couplings are given whole. In the model, parallel spins lie 18 meV per spin above this order, with the structure held.", "Cooled in UppASD, the model ends in a spiral or canted state, 1.6 meV per spin below this order. That gain is 11.6% of the cooled state's energy. In that state the Ti1–Ti2 pairs at 2.98 Å that are opposed in this order have a mean cosine of −0.92, and the Ti1–Ti2 pairs at 4.72 Å that are opposed in this order have a mean cosine of +0.14.", "In a classical Monte Carlo (UppASD) the cooled state orders at 72 K, against 107 K in mean field. Since that state isn't the collinear order that was calculated, neither of its temperatures is given as a value. Couplings from small turns may not hold so far from the calculated order, so they suggest only that turning some spins would lower it. Moments this small change their size as they turn, which the model leaves out, so the temperatures may be wrong by a factor of two or more. In a ferrimagnet the Curie–Weiss temperature describes only the susceptibility far above the transition, and says little about the transition itself.", "The response is on a k-mesh of 918 points, with a smearing of 0.1 eV.", "A metal's distant couplings converge slowly. In our test on 142 metals of up to 16 atoms, by the force theorem, a k-mesh 1.5 times as fine, with the couplings faded out by 36 Å, changed the mean-field temperature by a median 1%. It changed those stiffnesses and magnon speeds that we would give as values by a median 3%, and one in ten by over 14%, and it reversed the order's stability against small turns in 9 of the metals.", "The remaining notes are on the crystal's structure and ground state.", "DFT often gives a metal weak moments that the real one lacks, so this one's may not be real."]}, "run_times": {"this_property": ["r²SCAN single point (6 atoms, 150 k-points, spin-polarised, light settings): 20 s on 4 vCPUs (Intel Xeon).", "r²SCAN single point with exchange couplings (6 atoms, 918 k-points, spin-polarised): 56 min on 16 vCPUs (Intel Xeon).", "UppASD, classical Heisenberg Monte Carlo temperature scan with the model's ground state (4 spins and 4,410 couplings per cell, supercells of some thousands of spins): 16 min on 4 vCPUs (AMD EPYC).", "Together these used 16 vCPU-hours."]}}